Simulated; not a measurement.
{"formula": "NpCl4", "space_group": "I4_1/amd", "property": "a calculation that gave no result", "of": {"calculation": "a slab", "settings": {"faces": 3, "most_electrons": 3000, "hybrid_electrons": 1650, "states": true, "thickness": 12, "hybrid": true}, "face": "(1 1 2)"}, "method": {"name": "a slab, for the crystal as relaxed in r²SCAN+rVV10", "program": "dft"}, "notes": ["The remaining notes are on the crystal's structure and ground state.", "A partly filled 5f shell has several states in r²SCAN, and a calculation can end in one that is up to 0.1 eV per atom above the lowest, with another gap and another ranking of the magnetic orders.", "The ground state's moments on neptunium are the spins alone, without the orbital moments that spin–orbit coupling brings. The real moments on neptunium, and their order, may be quite different, or they may vanish.", "r²SCAN puts the filled 5f levels of neptunium too high and the empty ones too low, so the real gap may be much wider than r²SCAN's, as it was by 1.5 to 2 eV in our tests of three dioxides.", "r²SCAN+rVV10 can choose the wrong magnetic order, or give one to a crystal that really has none."], "caution": "The crystal's structure or ground state is in some doubt; see the notes after the results.", "structure": {"origin_choice": 2, "cell": {"a": 8.283, "c": 7.454}, "sites": [["Np", "4a", 0, 0.75, 0.125], ["Cl", "16h", 0, 0.0622, 0.1974]], "relaxed_in": "r²SCAN+rVV10", "starting_structure": "a measured one from the Crystallography Open Database"}, "ground_state": {"method": "r²SCAN+rVV10", "program": "dft", "energy_above_hull_meV_per_atom": 0, "magnetic_order": "ferromagnetic", "kind_of_order_is_decided_in_this_method": false}, "notes_on_the_results": {"notes": ["The slab of (1 1 2) gave no values. A run needed more time or memory than it was given.", "The remaining notes are on the crystal's structure and ground state.", "A distortion to a lower symmetry strains the crystal by up to 0.3% and shifts atoms by up to 0.07 Å, which is averaged out in the structure that is given."]}, "run_times": {"this_calculation": ["The learned potential PET-OMat, first guess at the structure, which DFT may not use (20 atoms): 9 s on 4 vCPUs (AMD EPYC).", "The learned potential PET-OMat, screening and relaxations of candidate slabs, 4 runs: from 40 s (at most 96 atoms, 1 face) to 7.1 min (at most 200 atoms, 4 faces) on 16 vCPUs (AMD EPYC), summing to 13 min.", "r²SCAN+rVV10 relaxation in a fixed cell, unfinished (80 atoms, 4 k-points, spin-polarised, cell with vacuum): 6.7 h on 16 vCPUs (Intel Xeon).", "r²SCAN+rVV10 relaxation in a fixed cell, with its SCF unconverged (60 atoms, 4 k-points, spin-polarised, cell with vacuum): 24 min on 16 vCPUs (Intel Xeon).", "r²SCAN+rVV10 relaxation in a fixed cell, with its SCF unconverged (100 atoms, 4 k-points, spin-polarised, cell with vacuum): 26 min on 32 vCPUs (Intel Xeon).", "r²SCAN+rVV10 relaxation in a fixed cell, 2 runs (4 k-points, spin-polarised, cell with vacuum): 77 min (60 atoms, 7 steps) and 3.7 h (100 atoms, 5 steps) on 32 vCPUs (Intel Xeon).", "r²SCAN+rVV10 relaxation in a fixed cell, 2 runs (spin-polarised, cell with vacuum): 9.0 min (20 atoms, 9 k-points, 6 steps) and 37 min (40 atoms, 16 k-points, 7 steps) on 16 vCPUs (Intel Xeon).", "r²SCAN+rVV10 single point, with its SCF unconverged, 2 runs (60 atoms, spin-polarised, cell with vacuum): 24 min (4 k-points) and 39 min (9 k-points) on 16 vCPUs (Intel Xeon).", "r²SCAN+rVV10 single point, with its SCF unconverged (100 atoms, 9 k-points, spin-polarised, cell with vacuum): 39 min on 32 vCPUs (Intel Xeon).", "r²SCAN+rVV10 single point, 3 runs (spin-polarised, cell with vacuum): from 23 min (60 atoms, 4 k-points) to 1.9 h (100 atoms, 9 k-points) on 32 vCPUs (Intel Xeon), summing to 2.8 h.", "r²SCAN+rVV10 single point, 5 runs (spin-polarised): from 69 s (20 atoms, 9 k-points, cell with vacuum) to 43 min (40 atoms, 25 k-points, cell with vacuum) on 16 vCPUs, summing to 52 min.", "r²SCAN+rVV10 single point with band energies, with its SCF unconverged (100 atoms, 9 k-points, bands at 14 k-points, spin-polarised, cell with vacuum): 31 min on 32 vCPUs (Intel Xeon).", "r²SCAN+rVV10 single point with band energies (100 atoms, 9 k-points, bands at 14 k-points, spin-polarised, cell with vacuum): 2.0 h on 32 vCPUs (Intel Xeon).", "r²SCAN+rVV10 single point with band energies (10 atoms, 3×3×3 k-mesh, bands at 1 k-point, spin-polarised): 63 s on 4 vCPUs (Intel Xeon).", "r²SCAN+rVV10 single point with band energies (40 atoms, 25 k-points, bands at 13 k-points, spin-polarised, cell with vacuum): 37 min on 16 vCPUs (Intel Xeon).", "HSE06 single point with band energies, 2 runs (10 atoms, 3×3×3 k-mesh, bands at 3 k-points, spin-polarised): 3.0 to 3.3 min each on 16 vCPUs (Intel Xeon).", "PBEsol+U single point, 3 runs (10 atoms, 16 k-points, spin-polarised): 9 to 40 s each on 4 vCPUs (AMD EPYC), summing to 71 s.", "PBEsol+U search for the lowest filling of the orbitals (10 atoms, 16 k-points, spin-polarised, light settings): 67 s on 4 vCPUs (AMD EPYC).", "HSE06 single point, with its SCF unconverged, 2 runs (60 atoms, 4 k-points, spin-polarised, cell with vacuum): 33 to 52 min each on 32 vCPUs (Intel Xeon).", "HSE06 single point (20 atoms, 9 k-points, spin-polarised, cell with vacuum): 41 min on 16 vCPUs (Intel Xeon).", "Together these used 593 vCPU-hours."]}}